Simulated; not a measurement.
{"formula": "NaMnICl2", "space_group": "P2_1/m", "property": "effective masses", "method": {"name": "r²SCAN+U+rVV10 without spin–orbit coupling or phonons, as the bare bands' conductivity masses, averaged over each edge's carriers at 300 K", "program": "The DFT code and BoltzTraP2 26.3.1"}, "notes": ["A carrier's mass is the harmonic mean over directions.", "The distance to the next band is the least at one k-point, among the states within 0.1 eV of the edge.", "The masses are averaged over magnetic domains.", "Spin–orbit coupling on its heavy atoms can change the masses markedly.", "The moments are held in their order, which a real crystal may have lost at 300 K. Another order, even of nearly the same energy, can halve or double a heavy mass.", "Values are capped at 50 mₑ. A heavier mass is only rough, and the interpolation's noise can make it far too light.", "These masses can depend strongly on the U, and with the same U two codes differed by a quarter in one of our tests. Real carriers in such a crystal may hop as small polarons, which are left out.", "The remaining notes are on the crystal's structure and ground state.", "In our tests on five chlorides and bromides, the gap in r²SCAN with a U was up to 1.5 eV too narrow.", "With spin–orbit coupling a gap in r²SCAN+U+rVV10 is usually too narrow, so it needn't be nearer the real one than the gap without.", "r²SCAN+U+rVV10 can choose the wrong magnetic order, or give one to a crystal that really has none."], "caution": "Some of these results are doubtful; see the notes after them.", "structure": {"cell": {"a": 7.54, "b": 4.334, "c": 10.208, "beta": 105.75}, "sites": [["Na", "2e", 0.2401, 0.25, 0.4267], ["Mn", "2e", 0.4551, 0.25, 0.8367], ["I", "2e", 0.0939, 0.25, 0.6969], ["Cl", "2e", 0.3882, 0.25, 0.0757], ["Cl", "2e", 0.5781, 0.25, 0.6423]], "relaxed_in": "r²SCAN+U+rVV10 (U = 1.7 eV on Mn)", "starting_structure": "a calculated one from the Alexandria database"}, "values": {"electron_mass_mₑ": 20, "electron_masses_by_direction_mₑ": {"along b": 9.3, "at 22° from [101]": 35, "at 4° from [10−1]": "over 50"}, "electron_density_of_states_mass_mₑ": 11, "effective_density_of_conduction_states_at_300_K_per_cm3": 8.7e+20, "distance_to_the_next_conduction_band_of_its_spin_eV": 0.03, "hole_mass_mₑ": 1.4, "hole_masses_by_direction_mₑ": {"along b": 0.46, "at 21° from the normal to the bc plane": "over 50", "at 9° from [10−1]": "over 50"}, "hole_density_of_states_mass_mₑ": 4.6, "effective_density_of_valence_states_at_300_K_per_cm3": 2.5e+20, "distance_to_the_next_valence_band_of_its_spin_eV": 0.17}, "ground_state": {"method": "r²SCAN+U+rVV10", "program": "dft", "energy_above_hull_meV_per_atom": 97, "magnetic_order": "antiferromagnetic"}, "notes_on_the_results": {"notes": ["Electrons: 9.34 mₑ along b, 34.8 at 22° from [101] and 61 at 4° from [10−1], with a harmonic mean of 19.7. Their density-of-states mass, with all bands and valleys, is 10.6 mₑ. At the edge's own wavevector, the next band of its spin lies 0.07 eV higher. Among the states within 0.1 eV of the edge, that vertical distance falls to about 0.03 eV.", "Holes: 0.46 mₑ along b, 54 at 21° from the normal to the bc plane and 140 at 9° from [10−1], with a harmonic mean of 1.37. Their density-of-states mass, with all bands and valleys, is 4.62 mₑ. At the edge's own wavevector, the next band of its spin lies 0.22 eV lower. Among the states within 0.1 eV of the edge, that vertical distance falls to about 0.17 eV.", "The magnetic cell is twice as large as the crystal's primitive cell. That folds the bands, so the next band can be the same one, brought from another wavevector."], "on_the_method": {"known_error": "We have no test on magnets or on bands as narrow as its electrons', whose masses depend strongly on the functional and the U, and whose real carriers often hop as small polarons."}}, "run_times": {"this_property": ["r²SCAN+U+rVV10 single point with band energies, 6 runs (20 atoms, 72 k-points, spin-polarised): from 55 s (bands at 1 k-point) to 4.8 min (bands at 320 k-points) on 16 vCPUs (Intel Xeon), summing to 15 min.", "BoltzTraP2, band interpolation and Boltzmann transport (20 atoms, 26 bands, 577 irreducible k-points): 8 s on 4 vCPUs (AMD EPYC).", "Together these used 4.0 vCPU-hours."]}}